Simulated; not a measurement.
{"formula": "CaPtGeSi", "space_group": "Cmcm", "property": "electric field gradients and quadrupole couplings", "method": {"name": "r²SCAN", "program": "dft", "known_error": "These runs use's own PAW data, which differ from the ground state's."}, "notes": ["The gradients are for atoms at rest. Vzz is the tensor's principal value of largest size. A coupling is the size of eQVzz/h, for the isotope's tabulated quadrupole moment Q (Stone, IAEA, INDC(NDS)-0833, 2021).", "Spin–orbit coupling is left out, which can move the gradients at and beside Pt. In our tests it moved some heavy elements' by next to nothing, and Bi's in Bi₂Se₃ by over half.", "We haven't compared a gradient at Pt with measurement, so the known error doesn't cover it."], "caution": "Some of these results are doubtful; see the notes after them.", "structure": {"cell": {"a": 4.268, "b": 17.722, "c": 4.095}, "sites": [["Ca", "4c", 0, 0.1076, 0.25], ["Pt", "4c", 0, 0.3198, 0.25], ["Ge", "4c", 0, 0.4599, 0.25], ["Si", "4c", 0, 0.7519, 0.25]], "relaxed_in": "r²SCAN", "starting_structure": "a guess, made by putting other elements into another crystal's structure, and relaxing or resizing it with learned potentials"}, "values": {"sites": {"Ca": {"Vzz_1e21_V_per_m2": 1.56, "asymmetry": 0.27, "isotope": "43Ca", "quadrupole_coupling_size_MHz": 1.54, "highest_NQR_line_MHz": 0.327}, "Pt": {"Vzz_1e21_V_per_m2": -3.94, "asymmetry": 0.18, "Vzz_axis": "along b (towards a neighbouring Ge)"}, "Ge": {"Vzz_1e21_V_per_m2": 5.38, "asymmetry": 0.3, "isotope": "73Ge", "quadrupole_coupling_size_MHz": 25.5, "highest_NQR_line_MHz": 4.22}, "Si": {"Vzz_1e21_V_per_m2": -2.82, "asymmetry": 0.28}}}, "ground_state": {"method": "r²SCAN", "program": "dft", "energy_above_hull_meV_per_atom": 0, "magnetic_order": "none"}, "notes_on_the_results": {"notes": ["At Pt, a coarser mesh of k-points changes the gradient by 17%.", "By Löwdin's projections in the DFT code, Pt's d orbitals hold 8.96 electrons, and dxy + dx²−y² − (dxz + dyz)/2 − dz² is −0.04, with z along the axis of Vzz. These counts move charge from anions to cations, so they compare only between sites with like neighbours, and to about 0.03 electron. A positive imbalance makes Vzz more positive, but uneven p orbitals, which aren't counted, often outweigh it.", "The gradient at Pt is what is left of large parts that cancel.", "At Ca, Ge and Si, a coarser mesh of k-points may change the gradient by up to a quarter, or by 0.04 × 10²¹ V/m² where it is small."]}, "run_times": {"this_property": ["r²SCAN single point with electric field gradients (8 atoms, 2,500 k-points): 94 s on 4 vCPUs (Intel Xeon).", "r²SCAN single point with electric field gradients on a coarser k-mesh as a check (8 atoms, 1,200 k-points): 41 s on 4 vCPUs (Intel Xeon).", "r²SCAN single point (8 atoms, 540 k-points): 42 s on 4 vCPUs (AMD EPYC).", "Together these used 12 vCPU-minutes."]}}